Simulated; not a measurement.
{"formula": "CaCO3", "space_group": "R-3c", "property": "electric field gradients and quadrupole couplings", "method": {"name": "r²SCAN", "program": "dft", "known_error": "In our tests on 74 crystals, 83 quadrupole couplings of various elements lay typically 10% from the measured ones, and within 25% four times in five, though small ones can be far off."}, "notes": ["The gradients are for atoms at rest. Vzz is the tensor's principal value of largest size. A coupling is the size of eQVzz/h, for the isotope's tabulated quadrupole moment Q (Stone, IAEA, INDC(NDS)-0833, 2021).", "The remaining notes are on the crystal's structure and ground state.", "The gap in r²SCAN is typically 20 to 30% too narrow, by our tests."], "caution": "Some of these results are doubtful; see the notes after them.", "structure": {"cell": {"a": 5.003, "c": 16.97}, "sites": [["Ca", "6b", 0, 0, 0], ["C", "6a", 0, 0, 0.25], ["O", "18e", 0.2571, 0, 0.25]], "relaxed_in": "r²SCAN", "starting_structure": "a measured one from the Crystallography Open Database"}, "values": {"sites": {"Ca": {"Vzz_1e21_V_per_m2": -1.38, "asymmetry": 0.0, "isotope": "43Ca", "quadrupole_coupling_size_MHz": 1.37, "highest_NQR_line_MHz": 0.293}, "C": {"Vzz_1e21_V_per_m2": 3.13, "asymmetry": 0.0}, "O": {"Vzz_1e21_V_per_m2": 12.2, "asymmetry": 0.95, "Vzz_axis": "at right angles to c (towards a neighbouring C)", "isotope": "17O", "quadrupole_coupling_size_MHz": 7.55, "highest_NQR_line_MHz": 2.02}}}, "measured": ["The measured quadrupole coupling of its Ca atoms is 1.39 ± 0.1 MHz, for ⁴³Ca, by nuclear magnetic resonance (quoted by Widdifield et al., Physical Chemistry Chemical Physics, 2014)."], "ground_state": {"method": "r²SCAN", "program": "dft", "energy_above_hull_meV_per_atom": 0, "magnetic_order": "none"}, "notes_on_the_results": {"notes": ["By Löwdin's projections, O's p orbital along the axis of Vzz holds 1.43 electrons, and the two across it 1.73 each on average. These counts move charge from anions to cations, so they compare only between sites with like neighbours, and to about 0.03 electron. They can explain a change of tens of percent in a gradient, but no smaller one.", "Where the asymmetry is near 1, Vzz's sign and axis say little."]}, "run_times": {"this_property": ["r²SCAN single point with electric field gradients (10 atoms, 320 k-points): 5 s on 4 vCPUs (Intel Xeon).", "r²SCAN single point (10 atoms, 320 k-points): 6 s on 4 vCPUs (Intel Xeon).", "Together these used 44 vCPU-seconds."]}}